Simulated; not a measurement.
{"formula": "Ba3Ti2O7", "space_group": "Fmm2", "property": "point defect", "of": {"defect": "interstitial Ba"}, "method": {"name": "HSE06 supercell at one k-point, with the atoms held where r²SCAN left them after a search in PBEsol, and corrected for its size", "program": "VASP 6.6.1, with our DFT code for the band gap and the permittivities, and pydefect 0.10.1 for the correction", "known_error": "This sort of defect wasn't checked systematically, but donors' levels deeper than 0.1 eV were 0.3 eV from measured ones on average, and anion vacancies' 0.5 eV."}, "notes": ["Charges from +2 to 0 were calculated, in a supercell of 108 atoms whose images lie 12.1 Å apart. There, at one mean-value k-point, away from Γ, VASP relaxed six defect structures with PBEsol, and then, with r²SCAN, the best at each charge that the defect held. A relaxation stops, often at its first step in the second functional, once it is predicted to gain under 4 meV more in the first or 8 meV in the second, and that gain is counted. One that runs out of steps may have up to 50 meV left. The size correction (after Kumagai and Oba) uses a static permittivity of 27 to 50 by axis.", "Only its likeliest places were calculated, so a lower one may have been missed. Only the nearest neighbours are listed, so longer bonds may be left out.", "In such a compound of Ti, HSE06's gap may be too wide as well as too narrow, and the levels' depths err with it.", "The remaining notes are on the crystal's structure and ground state.", "The gap in r²SCAN is typically 20 to 30% too narrow, by our tests."], "caution": "Some of these results are doubtful; see the notes after them.", "values": {"host_band_gap_eV": 3.87, "stable_charges": null, "transition_levels": [{"charges": "+2/+1", "above_valence_band_eV": null, "below_conduction_band_eV": null}, {"charges": "+1/0", "above_valence_band_eV": null, "below_conduction_band_eV": null}]}, "structure": {"cell": {"a": 5.697, "b": 21.234, "c": 5.714}, "sites": [["Ba", "4a", 0, 0, 0], ["Ba", "8c", 0, 0.1835, 0.0014], ["Ti", "8c", 0, 0.095, 0.4882], ["O", "4a", 0, 0, 0.5147], ["O", "8c", 0, 0.1861, 0.5142], ["O", "16e", 0.245, 0.0945, 0.2659]], "relaxed_in": "r²SCAN", "starting_structure": "a calculated one from the Materials Project"}, "ground_state": {"method": "r²SCAN", "program": "our DFT code", "energy_above_hull_meV_per_atom": 5, "magnetic_order": "none"}, "notes_on_the_results": {"notes": ["VASP then ran HSE06 on two of the defect's structures and on the perfect cell, with the atoms held. Those are the states that were stable in r²SCAN or might become so, and the hybrid hasn't tested any other charge. The valence-band top is the perfect cell's highest level, moved by r²SCAN's step from its k-point to the true top, and the gap of 3.9 eV is HSE06's by our DFT code.", "As the Fermi level rises through the gap, the defect's charge seems to go from +2 to +1, then 0. (+2/+1) isn't settled: at a charge of +1, the study in r²SCAN, with self-interaction taken out, traps its electron, and the hybrid binds it less than that study does, and by under 0.6 eV if at all, on a structure from that study. (+1/0) isn't settled: at a charge of +1, the study in r²SCAN, with self-interaction taken out, traps its electron, and the hybrid binds it less than that study does, and by under 0.6 eV if at all, on a structure from that study. It isn't known whether the defect can turn negative.", "Counting from the valence-band top, the study from r²SCAN's energies, in the same gap, has (+2/+1) at 3.55 eV; (+1/0) not settled. That study's energy at a charge of +1 isn't plain r²SCAN's, whose self-interaction tends to spread a carrier. The trapped electron's energy is taken from its orbital, as calculated in the same structure without that carrier. Not all of that study's levels are settled.", "At a charge of +2, it has 5 O at 2.50 to 3.03 Å and 4 Ba at 2.94 to 2.97 Å.", "With self-interaction taken out, the study in r²SCAN traps an electron 0.32 eV from the conduction-band bottom, at a charge of +1. Methods can differ by half an eV or more on such a carrier, even on one structure.", "These further numbers aren't settled. A state at a charge of +1 isn't counted, since a carrier is bound less than in r²SCAN with its self-interaction taken out. If it is counted, then by HSE06's own states, at +2 and +1, (+2/+1) lies 0.28 eV below the conduction-band bottom. The energy of so spread an electron depends on the cell. At its one k-point, the perfect crystal's lowest empty level lies 0.00 eV above the conduction-band bottom, and the electron gains up to 0.08 eV by exchange with itself."]}, "run_times": {"this_property": ["Our DFT code, r²SCAN single point (12 atoms, 64 k-points): 15 s on 4 vCPUs (Intel Xeon Platinum 8375C).", "Our DFT code, HSE06 single point with band energies (12 atoms, 64 k-points, bands at 2 k-points): 19 min on 16 vCPUs (AMD EPYC).", "Our DFT code, r²SCAN single point with band energies (12 atoms, 135 k-points, bands at 4 k-points): 16 s on 4 vCPUs (AMD EPYC).", "Our DFT code, r²SCAN DFPT Γ-point phonons, permittivity and Born charges with their ground state (12 atoms, 96 k-points, further k-points of its own for the field's response): 36 s on 16 vCPUs (AMD EPYC).", "pydefect, finite-size charge corrections, 13 runs: 2 to 3 s each on 4 vCPUs, summing to 35 s.", "Its runs, timed or not, include those on the perfect crystal, and the semilocal search for the defect's structures."]}}